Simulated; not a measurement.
{"material": "amorphous SiO₂/largely crystalline HfO₂ with an oxide layer of 75% Ti and 25% Ce", "family": "dipole layers between amorphous silica and largely crystalline hafnia", "design": {"dopant": "Ti", "codopant": "Ce", "share": 25}, "added_cations_1e14_per_cm2": {"Ce": 1.81, "Ti": 5.44}, "method": "Learned potentials made this structure. NEP89 quenched the two films, and PET-MAD relaxed them, and then, with every mass set to 25 u, melted the middle of the stack at 5000 K, held it at 3200 K for 4.5 ps, cooled it to 1400 K in 9 ps and then to 100 K, and relaxed it. r²SCAN at 500 eV (PAW, Γ point, dipole correction) then relaxed it for up to 12 steps, towards 0.12 eV/Å. Atoms tagged 0 stayed where the potentials put them, and those tagged 2 moved as one body. The undoped stacks' and crystalline oxides' values were calculated beforehand in the DFT code, with the same PAW files. A threshold shift is the vacuum step of a blank, which is the same stack with a layer of HfO₂, less this stack's.", "check_against_measurements": "This method missed its check: for six elements, differences between mean shifts were 0.32 V off, where 0.25 was allowed and predicting no change gives 0.44. That supports a large change's direction, and not its size. The other quantities are unchecked. No measured shift was compared for Ce. Measured with Ti alone, in other stacks: about +0.25 V for 1 nm of its oxide (Maeng et al., Applied Physics Letters 96, 082905, 2010).", "limits": "There is no silicon channel, gate metal or fixed charge, and the layer was put at the interface by hand. The potentials have no explicit long-range electrostatics. PET-MAD's energies favour large dipoles more than r²SCAN's do, so it probably exaggerates differences between layers. The slab's free faces can set its gap. The melt's height is fixed by an assumed volume for each oxide, which the added thickness mostly repeats.", "note": "This is one small glass. Its step scatters from glass to glass by 0.6 to 1.2 V, depending on the layer, so only the mean of many is a prediction. A state's shares are as the DFT code divides it among the atoms, and another division would give other shares.", "zero_of_the_shifts": "The blank only adds HfO₂ to HfO₂, which should shift nothing, yet its vacuum step lies 0.26 ± 0.05 V from that of the stack with no layer, for an unknown cause. So the zero of these shifts is unsure by about that much, and those from the blank were mostly more negative than the measured ones.", "threshold_shift_of_all_cells_V": {"mean": -0.278, "standard_error": 0.061, "cells": 122, "mean_from_the_stack_with_no_layer": -0.015}, "r2SCAN": {"vacuum_step_hafnia_less_silica_eV": -1.349, "slab_gap_eV": 1.639, "highest_filled_state_shares": {"O": 0.95, "Si": 0.0, "Hf": 0.05, "Ce": 0.0, "Ti": 0.0}, "lowest_empty_state_shares": {"O": 0.04, "Si": 0.0, "Hf": 0.0, "Ce": 0.96, "Ti": 0.0}, "threshold_shift_V": -0.326, "largest_force_left_eV_per_angstrom": 0.074, "dopants": {"Ce": {"effective_coordination_number": 5.95, "oxygen_bond_angstrom": 2.293, "share_of_its_oxygens_on_Si": 0.17, "share_of_its_oxygens_on_Hf": 0.92}, "Ti": {"effective_coordination_number": 4.61, "oxygen_bond_angstrom": 1.894, "share_of_its_oxygens_on_Si": 0.28, "share_of_its_oxygens_on_Hf": 0.68}}, "Si_O_Si_bridges": 43, "oxygens_on_one_Si": 10, "O_O_bonds": 0}, "structure_from_the_learned_potentials": {"cell_angstrom": [10.5, 10.5, 29.0], "elements": "O O O Si O O O Si Si Si O O O O Si O O O O O O O O O O Si Si O O O Si Si O Si O O Si O O O Si Si Si O Si O O Si O O O O O O O O Si O Si O O Si Si O Si O Si Si O Si O O O Hf O O Hf O O Hf O O O Hf O O Hf Hf Hf O O Hf Hf O O O Hf Hf O O O O O O O Hf O Hf Hf Hf O O O O O O O Hf O O Hf O O Hf O Hf O O O Hf Hf O Hf O O O O O O O O Hf Hf O Ce O O Ti O O Ce O O O Ti O Ti O O Ti O O O O Ti O Ti O", "tags": "100111011010110110000010100110101110001000001010011100100010110000110111221221111112122221112211212222122111121212221111221121111111212112222121111111111111111111111111", "positions_angstrom": [[7.812, 7.685, 11.247], [8.244, 7.063, 5.116], [1.873, 1.411, 6.935], [3.585, 3.308, 12.155], [1.464, 5.838, 12.604], [2.392, 6.293, 10.135], [1.326, 9.439, 7.204], [7.447, 6.111, 10.962], [9.756, 2.664, 9.538], [7.905, 9.722, 8.411], [10.295, 1.818, 13.234], [9.821, 8.393, 6.394], [9.286, 7.367, 13.533], [4.242, 1.895, 12.532], [4.308, 3.884, 6.324], [1.522, 0.514, 11.721], [6.072, 2.526, 9.573], [9.495, 9.501, 8.741], [7.973, 9.884, 5.2], [5.726, 4.216, 5.601], [7.394, 2.097, 5.468], [3.8, 10.243, 7.429], [0.632, 6.41, 15.32], [7.485, 3.846, 7.517], [7.46, 5.856, 9.364], [7.238, 3.66, 5.904], [0.405, 1.994, 6.684], [0.406, 2.54, 10.63], [8.444, 5.307, 11.958], [1.698, 5.361, 7.671], [4.138, 0.455, 13.252], [2.68, 9.256, 8.052], [3.938, 3.72, 10.616], [2.375, 9.739, 11.241], [8.522, 1.796, 10.052], [7.784, 0.582, 7.53], [1.443, 4.853, 6.14], [3.001, 4.612, 5.63], [4.036, 4.491, 13.145], [8.394, 4.509, 5.126], [8.338, 4.94, 8.375], [3.43, 1.327, 7.324], [1.965, 6.646, 8.61], [0.536, 7.417, 8.667], [7.996, 8.087, 12.81], [4.382, 4.26, 7.928], [9.384, 4.217, 9.358], [0.031, 8.687, 7.797], [7.431, 8.528, 7.372], [2.521, 9.706, 9.62], [3.779, 9.89, 12.079], [8.047, 9.681, 12.875], [0.649, 3.451, 6.047], [0.347, 5.81, 5.337], [6.964, 10.241, 9.645], [4.195, 2.248, 6.237], [9.213, 5.822, 5.652], [9.158, 5.789, 7.279], [7.135, 0.473, 13.106], [9.852, 1.128, 5.804], [3.786, 6.992, 12.419], [0.868, 1.951, 12.06], [8.248, 0.815, 5.976], [3.086, 7.684, 7.991], [8.273, 8.459, 5.957], [10.147, 2.132, 8.08], [2.318, 6.833, 11.693], [4.606, 3.202, 9.232], [3.798, 1.894, 8.797], [7.005, 1.321, 10.171], [1.686, 8.337, 11.656], [5.94, 5.831, 11.471], [9.116, 1.044, 21.608], [5.192, 9.88, 22.309], [4.883, 5.998, 19.789], [3.918, 2.738, 23.507], [5.392, 6.201, 21.997], [6.72, 4.569, 13.786], [9.421, 7.926, 21.115], [2.916, 5.213, 19.62], [1.133, 8.639, 16.817], [1.989, 0.852, 17.078], [1.713, 6.692, 20.229], [2.812, 7.763, 23.253], [8.027, 10.405, 18.97], [1.024, 4.414, 21.814], [5.286, 2.667, 21.966], [7.746, 1.001, 23.145], [0.354, 6.41, 21.796], [4.97, 7.776, 17.139], [5.142, 2.592, 19.908], [6.342, 0.906, 19.38], [2.572, 4.416, 23.116], [3.373, 9.718, 23.702], [8.883, 3.8, 21.342], [7.123, 6.921, 20.929], [10.453, 2.612, 22.074], [6.283, 1.154, 15.871], [5.991, 8.149, 22.798], [6.84, 5.988, 23.494], [3.778, 4.321, 21.471], [6.306, 4.386, 21.59], [2.873, 5.058, 15.67], [8.706, 9.522, 23.107], [1.117, 8.358, 22.344], [9.305, 3.727, 19.257], [4.963, 2.663, 15.374], [0.44, 1.105, 18.326], [6.253, 4.318, 15.762], [7.967, 7.622, 22.668], [5.152, 4.352, 17.516], [9.114, 2.67, 23.626], [3.24, 0.439, 14.587], [1.441, 2.746, 23.679], [1.542, 6.172, 23.558], [1.096, 0.755, 22.138], [6.978, 9.742, 16.271], [6.123, 4.21, 19.232], [9.729, 4.358, 14.304], [7.452, 2.774, 16.286], [10.203, 9.851, 21.545], [3.845, 7.791, 21.595], [5.154, 6.215, 15.212], [6.733, 7.615, 16.014], [6.129, 0.058, 23.884], [8.484, 6.918, 19.399], [5.607, 9.554, 20.13], [0.205, 2.372, 19.961], [7.804, 5.133, 18.639], [1.37, 8.185, 18.736], [1.328, 4.844, 14.32], [7.698, 5.803, 15.777], [7.878, 4.314, 22.992], [0.538, 9.979, 19.648], [6.409, 0.939, 21.58], [2.448, 3.706, 18.492], [10.064, 2.835, 17.547], [6.639, 2.753, 23.475], [9.27, 6.047, 23.004], [3.795, 0.941, 21.631], [3.997, 6.029, 23.516], [4.722, 8.078, 19.12], [2.671, 1.137, 23.277], [9.698, 0.292, 16.927], [9.703, 2.236, 15.282], [7.548, 2.666, 19.24], [1.989, 3.09, 12.521], [3.566, 6.766, 16.21], [5.668, 0.139, 13.851], [6.727, 1.208, 11.756], [3.127, 2.897, 16.631], [5.402, 1.049, 17.65], [3.108, 8.217, 15.291], [7.783, 1.324, 14.294], [8.542, 9.432, 17.545], [0.75, 9.57, 14.522], [5.14, 5.996, 13.083], [1.311, 3.01, 15.303], [3.096, 9.089, 18.97], [10.381, 7.998, 15.115], [9.981, 5.6, 19.851], [8.827, 8.196, 15.955], [2.852, 6.598, 18.026], [6.771, 7.442, 13.709], [2.11, 9.79, 15.642], [9.739, 8.157, 18.441], [8.355, 5.437, 13.818], [7.231, 7.825, 18.066]]}, "structure_after_r2SCAN": {"cell_angstrom": [10.5, 10.5, 29.0], "elements": "O O O Si O O O Si Si Si O O O O Si O O O O O O O O O O Si Si O O O Si Si O Si O O Si O O O Si Si Si O Si O O Si O O O O O O O O Si O Si O O Si Si O Si O Si Si O Si O O O Hf O O Hf O O Hf O O O Hf O O Hf Hf Hf O O Hf Hf O O O Hf Hf O O O O O O O Hf O Hf Hf Hf O O O O O O O Hf O O Hf O O Hf O Hf O O O Hf Hf O Hf O O O O O O O O Hf Hf O Ce O O Ti O O Ce O O O Ti O Ti O O Ti O O O O Ti O Ti O", "tags": "100111011010110110000010100110101110001000001010011100100010110000110111221221111112122221112211212222122111121212221111221121111111212112222121111111111111111111111111", "positions_angstrom": [[7.7, 7.723, 11.118], [8.244, 7.063, 5.116], [1.873, 1.411, 6.935], [3.53, 3.317, 12.1], [1.351, 5.845, 12.535], [2.378, 6.284, 10.128], [1.326, 9.439, 7.204], [7.327, 6.149, 10.865], [9.75, 2.682, 9.519], [7.905, 9.722, 8.411], [10.21, 1.837, 13.122], [9.821, 8.393, 6.394], [9.162, 7.372, 13.393], [4.17, 1.887, 12.443], [4.308, 3.884, 6.324], [1.471, 0.519, 11.692], [6.075, 2.56, 9.526], [9.495, 9.501, 8.741], [7.973, 9.884, 5.2], [5.726, 4.216, 5.601], [7.394, 2.097, 5.468], [3.8, 10.243, 7.429], [0.45, 6.433, 15.202], [7.485, 3.846, 7.517], [7.4, 5.863, 9.284], [7.238, 3.66, 5.904], [0.405, 1.994, 6.684], [0.431, 2.57, 10.572], [8.327, 5.352, 11.86], [1.698, 5.361, 7.671], [4.058, 0.461, 13.175], [2.68, 9.256, 8.052], [3.897, 3.732, 10.574], [2.303, 9.734, 11.21], [8.524, 1.81, 10.043], [7.784, 0.582, 7.53], [1.443, 4.853, 6.14], [3.001, 4.612, 5.63], [3.992, 4.501, 13.072], [8.394, 4.509, 5.126], [8.338, 4.94, 8.375], [3.43, 1.327, 7.324], [1.965, 6.646, 8.61], [0.536, 7.417, 8.667], [7.888, 8.113, 12.678], [4.382, 4.26, 7.928], [9.373, 4.236, 9.371], [0.031, 8.687, 7.797], [7.431, 8.528, 7.372], [2.485, 9.718, 9.604], [3.709, 9.872, 12.034], [7.982, 9.704, 12.755], [0.649, 3.451, 6.047], [0.347, 5.81, 5.337], [6.96, 10.26, 9.635], [4.195, 2.248, 6.237], [9.213, 5.822, 5.652], [9.158, 5.789, 7.279], [7.066, 0.483, 13.01], [9.852, 1.128, 5.804], [3.676, 7.026, 12.402], [0.833, 1.964, 12.002], [8.248, 0.815, 5.976], [3.086, 7.684, 7.991], [8.273, 8.459, 5.957], [10.147, 2.132, 8.08], [2.232, 6.848, 11.657], [4.598, 3.209, 9.215], [3.798, 1.894, 8.797], [6.999, 1.352, 10.123], [1.586, 8.345, 11.613], [5.818, 5.871, 11.35], [8.737, 1.015, 21.388], [4.814, 9.852, 22.089], [4.498, 5.938, 19.587], [3.54, 2.709, 23.287], [5.013, 6.173, 21.777], [6.616, 4.607, 13.666], [9.044, 7.897, 20.898], [2.538, 5.168, 19.429], [0.866, 8.666, 16.62], [1.771, 0.862, 16.897], [1.356, 6.674, 20.025], [2.433, 7.735, 23.033], [7.708, 10.381, 18.803], [0.645, 4.385, 21.594], [4.907, 2.639, 21.746], [7.367, 0.973, 22.925], [-0.024, 6.382, 21.576], [4.751, 7.73, 17.047], [4.783, 2.557, 19.68], [6.01, 0.879, 19.178], [2.193, 4.388, 22.896], [2.994, 9.69, 23.482], [8.508, 3.782, 21.116], [6.748, 6.885, 20.695], [10.075, 2.584, 21.854], [6.134, 1.201, 15.715], [5.612, 8.121, 22.578], [6.462, 5.96, 23.274], [3.399, 4.292, 21.251], [5.927, 4.358, 21.37], [2.727, 5.052, 15.515], [8.327, 9.494, 22.887], [0.739, 8.33, 22.124], [8.946, 3.697, 19.03], [4.847, 2.696, 15.17], [0.246, 1.13, 18.188], [6.121, 4.362, 15.628], [7.588, 7.594, 22.448], [4.888, 4.327, 17.3], [8.736, 2.642, 23.406], [3.17, 0.455, 14.523], [1.062, 2.718, 23.459], [1.163, 6.144, 23.338], [0.717, 0.726, 21.918], [6.768, 9.769, 16.132], [5.773, 4.189, 19.062], [9.584, 4.333, 14.215], [7.296, 2.814, 16.143], [9.824, 9.823, 21.325], [3.467, 7.762, 21.375], [5.006, 6.257, 15.069], [6.527, 7.657, 15.832], [5.751, 0.03, 23.664], [8.156, 6.882, 19.191], [5.249, 9.525, 19.909], [-0.139, 2.373, 19.777], [7.441, 5.103, 18.431], [1.04, 8.159, 18.541], [1.157, 4.86, 14.229], [7.555, 5.861, 15.634], [7.499, 4.286, 22.772], [0.221, 9.985, 19.444], [6.03, 0.911, 21.36], [2.178, 3.645, 18.276], [9.842, 2.854, 17.364], [6.261, 2.725, 23.255], [8.892, 6.018, 22.784], [3.417, 0.913, 21.411], [3.618, 6.001, 23.296], [4.307, 8.047, 18.98], [2.292, 1.109, 23.057], [9.484, 0.332, 16.814], [9.585, 2.222, 15.172], [7.196, 2.63, 19.034], [1.939, 3.103, 12.496], [3.375, 6.761, 16.076], [5.595, 0.136, 13.742], [6.678, 1.282, 11.702], [3.016, 2.852, 16.448], [5.113, 1.077, 17.417], [2.915, 8.231, 15.186], [7.707, 1.306, 14.218], [8.311, 9.446, 17.384], [0.615, 9.64, 14.366], [5.05, 6.02, 12.987], [1.191, 3.008, 15.193], [2.745, 9.117, 18.741], [10.234, 8.056, 14.992], [9.648, 5.555, 19.612], [8.64, 8.285, 15.744], [2.548, 6.591, 17.849], [6.637, 7.497, 13.559], [1.942, 9.824, 15.52], [9.479, 8.114, 18.267], [8.258, 5.465, 13.712], [7.057, 7.82, 17.812]]}, "run_times": ["melt and quench of 2 cells with the learned potential PET-MAD, 64 runs (168 atoms): 2,931 to 5,860 s each on 4 vCPUs (AMD EPYC).", "r²SCAN relaxation, 128 runs (168 atoms): 215 to 11,271 s each on 16 vCPUs (AMD EPYC, Intel Xeon).", "HSE06 single point, 4 runs (168 atoms): 455 to 694 s each on 16 vCPUs (AMD EPYC)."]}